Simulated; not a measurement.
{"subject": "Segregation of Ti in place of Si to the coincidence interface of tetragonal WSi2(110) with N-terminated TiN(111)", "series": ["Guests in place of Si at the coincidence interface of tetragonal WSi2(110) with N-terminated TiN(111), in which the guest changes", "Ti in place of Si at the interfaces of WSi2 (C11b), in which the other material or the faces that meet changes"], "method": "Plane-wave PAW r²SCAN, at a cutoff of 510 eV, with no spin–orbit coupling, zero-point energy or entropy. The periodic cell has 141 sites and one guest for every 0.71 nm² of the interface, 9.0 Å from its images. Its size is fixed, and its second interface, whose atoms are held, is 14.3 Å away across the WSi2. The learned potential PET-MAD proposed forms at the interface from 72 starts. r²SCAN relaxed 7 of those forms, mostly the likeliest to be lowest. The perfect crystal, in a cell of 81 sites, was searched likewise. Throughout, the perfect crystal included, the guest replaces one Si atom. It may prefer another sort of site, which isn't compared here. A guest beside a vacancy wasn't tried, and a large one may lie lower there. Nor was it tried on the sites of the TiN or inside that, where it may lie lower. Relaxations ran to 0.015 eV/Å, looser than the program's default, on 6 k-points with a Gaussian smearing of 0.25 eV. Each energy is a single point on 35 k-points, at a smearing of 0.15 eV, with a search for lower electronic states, extrapolated to no smearing. In those the program solves a few k-points and interpolates to the rest, which isn't its default, and the search's trials take a coarser mesh. The other cells' meshes are about as dense. The other methods are such single points on r²SCAN's lowest structures, scaled to their own volume of WSi2: PBEsol (480 eV, lengths × 0.9988) and RPBE (480 eV, lengths × 1.011). Neighbours are an element's atoms up to 1.25 times as far as its nearest. A segregation energy is a form's energy less that of the guest's lowest form in the perfect crystal, so a negative one means that the interface binds it. The perfect crystal's lowest form was also relaxed in r²SCAN in a cell of 432 sites. That changes its lowest energy by -0.03 eV in r²SCAN, -0.02 eV in PBEsol and -0.02 eV in RPBE, and the segregation energies count from there. Whether the guest would dissolve or precipitate isn't tested.", "known_errors": "In our tests on 6 cases at interfaces, twice the area moved the lowest segregation energy by 0.04 eV on average (8% of the mean size, and at most 0.11 eV), and the change in the work of separation by 0.07 eV on average (8% of the mean size, and at most 0.18 eV). Harder searches on other potentials found a form over 0.05 eV lower, in the bulk or at the interface, in none of 20 random cases, and on the faces in 4 of 20. None of those tests had a compound wire or SiO2. In MoSi2 and WSi2 a defect's energy can converge slowly with the cell's size. So a weak binding's sign may differ at a lower coverage. ", "lab_check": "Too few measurements could be compared to pass or fail our segregation energies at interfaces. Against the only one, a loosely measured enthalpy at Al's interface with Al₂O₃, r²SCAN bound the guest too weakly, by 57% of the measured size.", "clean_interface": {"method": "r²SCAN", "surface_cells_of_wire_and_partner": [4, 9], "angle_between_their_shortest_lattice_vectors_deg": 0.2, "wire_strain_percent": 0, "partner_principal_strains_percent": [1.2, 0.4], "wire_thickness_A": 14.3, "partner_thickness_A": 9.5, "wire_atoms_in_a_full_layer": 12, "wire_atoms_added_at_the_interface": 6, "wires_outer_layers": [{"atoms": 6, "spacing_from_the_partners_first_layer_A": 1.13}, {"atoms": 12, "spacing_from_the_partners_first_layer_A": 3.4}], "pairs_across_the_interface": {"Si-N": {"shortest_A": 1.7, "within_2.18_A": {"pairs_per_nm2": 12.7, "mean_A": 1.81}}, "Si-Ti": {"shortest_A": 2.63, "within_3.25_A": {"pairs_per_nm2": 14.1, "mean_A": 2.88}}, "W-N": {"shortest_A": 2.03, "within_2.8_A": {"pairs_per_nm2": 8.5, "mean_A": 2.15}}, "W-Ti": {"shortest_A": 2.76, "within_3.86_A": {"pairs_per_nm2": 8.5, "mean_A": 2.94}}}, "work_of_separation_J_m2": 3.21, "parted_face": "The faces keep the interface's own arrangement or number of atoms, so they aren't both perfect.", "work_of_adhesion_against_a_perfect_face_J_m2": 2.51, "work_of_parting_one_layer_within_the_wire_J_m2": 4.5, "found_by": "learned potentials' searches over translations and the number of the wire's formula units, with the lowest forms relaxed in r²SCAN. The orientation and termination were chosen, and the interface was kept sharp."}, "in_the_perfect_crystal": [{"form": "in place of Si", "r²SCAN": {"site_without_the_guest": {"neighbours": "9 Si at a mean 2.88 Å and 5 W at a mean 2.61 Å", "Voronoi_volume_A3": 13.4}, "guest_to_neighbours_A": {"Si": [2.6, 2.65, 2.65, 2.65, 2.65, 3.18, 3.18, 3.18, 3.18], "W": [2.63, 2.66, 2.66, 2.66, 2.67]}, "guest_Voronoi_volume_A3": 13.9, "largest_move_of_the_host_A": 0.05, "guest_Bader_charge_e": 1.33}}], "at_the_interface": [{"form": "off its site, 0.2 Å from the plane, towards the TiN, with one Si site left empty 2.3 Å away", "such_places_per_nm2": 1.41, "r²SCAN": {"site_without_the_guest": {"neighbours": "2 N at a mean 1.77 Å", "Voronoi_volume_A3": 13.5}, "guest_off_that_site_A": 2.31, "guest_to_neighbours_A": {"N": [1.98, 2.05, 2.1], "Si": [2.53, 2.95, 2.98]}, "guest_Voronoi_volume_A3": 13.7, "largest_move_of_the_host_A": 0.36, "guest_Bader_charge_e": 1.66, "segregation_energy_eV": -2.57}}, {"form": "in place of Si, 0.1 Å from the plane, towards the TiN", "such_places_per_nm2": 1.41, "r²SCAN": {"site_without_the_guest": {"neighbours": "1 N at a mean 1.70 Å", "Voronoi_volume_A3": 16.1}, "guest_off_that_site_A": 1.31, "guest_to_neighbours_A": {"N": [1.94, 2.09, 2.21], "Si": [2.59, 2.76, 3.18]}, "guest_Voronoi_volume_A3": 13.7, "largest_move_of_the_host_A": 0.19, "guest_Bader_charge_e": 1.63, "segregation_energy_eV": -2.57}}, {"form": "in place of Si, 0.3 Å from the plane, towards the TiN", "such_places_per_nm2": 1.41, "r²SCAN": {"site_without_the_guest": {"neighbours": "3 N at a mean 1.84 Å", "Voronoi_volume_A3": 12.4}, "guest_to_neighbours_A": {"N": [1.91, 1.97, 2.07]}, "guest_Voronoi_volume_A3": 13.8, "largest_move_of_the_host_A": 0.26, "guest_Bader_charge_e": 1.7, "segregation_energy_eV": -2.56}}, {"form": "in place of Si, 0.3 Å from the plane, towards the TiN (the tightest site)", "such_places_per_nm2": 1.41, "r²SCAN": {"site_without_the_guest": {"neighbours": "3 N at a mean 1.84 Å and 3 W at a mean 2.76 Å", "Voronoi_volume_A3": 11.8}, "guest_to_neighbours_A": {"N": [1.96, 1.97, 2.04], "W": [2.58, 2.81, 2.94]}, "guest_Voronoi_volume_A3": 13.2, "largest_move_of_the_host_A": 0.22, "guest_Bader_charge_e": 1.63, "segregation_energy_eV": -2.56}}, {"form": "in place of Si, 1.4 Å from the plane", "such_places_per_nm2": 1.41, "r²SCAN": {"site_without_the_guest": {"neighbours": "4 W at a mean 2.59 Å, 9 Si at a mean 2.92 Å and 1 N at a mean 3.20 Å", "Voronoi_volume_A3": 14.8}, "guest_off_that_site_A": 0.74, "guest_to_neighbours_A": {"N": [2.25], "Si": [2.67, 2.68, 2.69, 2.7, 2.72, 2.81, 3.18], "W": [2.72, 2.73, 2.75, 3.27]}, "guest_Voronoi_volume_A3": 15.1, "largest_move_of_the_host_A": 0.23, "guest_Bader_charge_e": 1.42, "segregation_energy_eV": -2.39}}, {"form": "in place of Si, 0.7 Å from the plane (the roomiest site)", "such_places_per_nm2": 1.41, "r²SCAN": {"site_without_the_guest": {"neighbours": "4 Si at a mean 2.58 Å and 4 W at a mean 2.62 Å", "Voronoi_volume_A3": 16.8}, "guest_off_that_site_A": 1.37, "guest_to_neighbours_A": {"N": [2.22], "Si": [2.72, 2.85, 2.86, 2.93, 3.16, 3.28], "W": [2.85, 2.89, 3.19]}, "guest_Voronoi_volume_A3": 17.7, "largest_move_of_the_host_A": 0.22, "guest_Bader_charge_e": 1.49, "segregation_energy_eV": -1.99}}], "lowest_form": {"segregation_energy_eV": {"r²SCAN": -2.57, "PBEsol": -2.59, "RPBE": -2.38}, "agreement": "The methods agree on the sign. In r²SCAN, PBEsol and RPBE the interface binds the guest. They span 0.21 eV, or 8% of the largest."}, "cohesion": {"method": "The cell is parted between its two materials by 13 Å of vacuum, with a dipole correction, and relaxed. The change in the work of separation is the guest's energy on the faces less that in its lowest form at the interface (Rice and Wang's measure), so a positive one strengthens it and a negative one embrittles it. This is ideal brittle parting, with no plasticity, and it matters only as far as the guest gathers there. r²SCAN relaxed 4 of the potential's forms on the faces. The two materials stay joined at the cell's second interface.", "lab_check": "This sort missed its lab check, of the sign of a guest's effect on adhesion. With the guest in the lowest form that counted on either face, r²SCAN (in some cases r²SCAN+rVV10) had the right sign in 12 of 13 cases where it lowers a measured adhesion, and in 6 of 11 where it raises one (3 of 11 before we found values on oxides' faces unsound, and stopped counting them). With the guest kept on the wire's face those were 9 of 13 and 9 of 11. Most of the measurements are loose, and a bare face can be far more reactive than a real one.", "doubts": ["Some of these results are doubtful; see the notes after them."], "with_the_guest_on_the_face_of_the_wire": {"form": "in place of Si, 1.7 Å beneath the outermost plane of the face of WSi2", "r²SCAN": {"site_without_the_guest": {"neighbours": "6 Si at a mean 2.76 Å and 4 W at a mean 2.62 Å", "Voronoi_volume_A3": 16.2}, "guest_off_that_site_A": 0.79, "guest_to_neighbours_A": {"Si": [2.65, 2.65, 2.66, 2.78, 2.8, 2.83, 3.24], "W": [2.73, 2.79, 2.83]}, "guest_Voronoi_volume_A3": 18.4, "largest_move_of_the_host_A": 0.35, "guest_Bader_charge_e": 1.36, "change_in_work_function_eV": 0.1, "segregation_energy_eV": -2.46}, "change_in_work_of_separation_eV_per_guest": {"r²SCAN": 0.11, "PBEsol": 0.2, "RPBE": 0.08}}, "with_the_guest_on_the_face_of_the_other_material": {"form": "1.0 Å beyond the outermost plane of the face of TiN, with one Si site left empty on the other face", "r²SCAN": {"site_without_the_guest": {"neighbours": "2 Si at a mean 2.42 Å and 2 W at a mean 2.52 Å"}, "guest_to_neighbours_A": {"N": [1.85, 1.85, 1.85]}, "largest_move_of_the_host_A": 0.43, "guest_Bader_charge_e": 1.87, "change_in_work_function_eV": -2.92, "segregation_energy_eV": -2.9}}, "notes_on_the_results": {"doubts": ["So its faces are metastable, and the value of a guest that disturbs them is unsure by up to about 0.8 eV."]}}, "structure": {"about": "The lowest form at the interface, relaxed in r²SCAN, in Å, from the guest outwards. The interface is normal to z.", "cell": [[9.029, 0.0, 0.0], [4.46, 7.851, 0.0], [0.211, 0.855, 23.809]], "atoms": "Ti 0.00 0.00 0.00; N -1.34 -0.85 1.18; N 0.07 1.69 1.15; N 1.61 -0.77 1.10; Si 0.24 -0.70 -2.42; W -1.38 2.40 -0.19; Ti -1.44 0.87 2.29; Ti 0.10 -1.76 2.29; Si 0.29 1.94 -2.21; Ti 1.54 0.88 2.38; Si 2.98 0.01 0.14; W 1.59 2.69 -0.05; W -2.00 0.72 -2.31; W 2.51 0.63 -2.25; Si -2.00 -1.85 -2.24; N -2.86 1.80 1.11; N 0.07 -0.02 3.55; N 3.05 1.55 1.10; N 0.07 -3.50 1.21; Si -0.58 -3.81 -0.33; Si 2.50 -1.93 -2.29; Ti -2.79 -1.71 2.22; W 0.22 -3.22 -2.48; Ti 0.03 3.43 2.33; Ti 3.00 -1.76 2.37; N -2.96 -0.01 3.45; N -1.44 -2.62 3.46; N -1.47 2.63 3.52; N 1.58 -2.64 3.49; Si -2.16 3.44 -2.30; N 3.08 0.00 3.51; N 1.58 2.63 3.53; N -3.11 -3.36 1.09; Si 2.48 3.31 -2.30; Si 1.38 0.04 -4.56; Si -0.92 1.33 -4.52; W -0.90 -1.27 -4.60; N -4.69 -0.98 0.87; Si -4.25 -0.64 -2.32; Ti -1.46 -0.84 4.72; Ti 2.97 3.44 2.21; Ti 0.09 1.75 4.75; Ti 1.59 -0.91 4.75; Si -4.53 -2.64 0.15; Ti 4.71 0.99 2.20; W 1.33 2.63 -4.54; Si 1.40 -2.58 -4.62; Si -3.15 0.03 -4.55; Si 4.79 1.97 -2.25; Ti -2.94 1.73 4.69; Ti 0.11 -3.50 4.65; W -4.28 -3.24 -2.24; Ti 3.04 1.73 4.74; Si 3.61 1.33 -4.53; W 3.63 -1.28 -4.57; Si -0.88 -3.90 -4.59; Si -3.15 -2.60 -4.53; N -1.45 0.87 5.93; N 0.07 -1.77 5.91; N -4.44 -2.61 3.50; N 1.58 0.87 5.97; N 4.57 2.61 3.44; Ti -4.43 -0.87 4.72; Ti -2.93 -3.49 4.73; N -2.93 -1.74 5.95; Si 0.22 -0.63 -6.84; N -5.83 -3.50 1.08; N 0.04 3.49 5.93; N 3.09 -1.75 5.93; Si 0.21 1.99 -6.83; W -2.04 0.68 -6.83; Ti 0.04 -0.02 7.22; W 2.48 0.69 -6.83; Ti 6.10 3.54 2.17; Si -2.02 -1.94 -6.84; N 3.06 3.48 5.93; N 4.58 0.88 5.93; Si 2.51 -1.93 -6.85; W 0.25 -3.25 -6.85; Ti -1.47 2.61 7.12; Ti -1.45 -2.61 7.14; Ti -2.95 -0.03 7.16; Ti 1.58 -2.64 7.16; Si -2.06 3.29 -6.83; W 5.86 2.64 -4.56; Ti 3.09 -0.02 7.25; Ti 1.56 2.63 7.30; Si 2.44 3.29 -6.84; Si -5.38 -3.90 -4.52; Si -4.29 -0.63 -6.84; Ti -5.96 -3.47 4.71; N -1.39 -0.86 8.23; N -0.07 1.80 8.20; N 1.57 -1.00 8.20; Si 4.74 2.00 -6.84; W -4.27 -3.25 -6.83; Ti -4.41 -2.60 7.17; Ti 4.57 2.61 7.17; N 3.16 1.79 8.26; N -2.95 1.76 8.38; N 0.10 -3.48 8.37; N 6.04 3.48 5.92; Si 1.37 0.03 -9.10; W -0.90 -1.29 -9.09; Si -0.93 1.33 -9.12; N -2.90 -3.52 8.22; N -4.46 -0.85 8.24; W 1.33 2.63 -9.09; Si 1.36 -2.61 -9.13; Si -3.15 0.04 -9.13; W 3.61 -1.28 -9.09; Si 3.60 1.33 -9.10; Si -0.86 -3.90 -9.13; Si -3.17 -2.61 -9.10; Si -0.53 2.11 9.94; Si 1.60 -1.56 9.94; W -0.74 -0.46 10.23; Si -2.96 0.91 10.03; Si -0.65 -3.07 10.03; Si 1.54 0.86 10.43; N -5.94 -3.50 8.31; Si 3.69 2.12 10.00; Si -2.93 -1.74 10.39; W 3.89 -0.47 10.26; W 1.54 3.57 10.28; W 5.85 2.64 -9.12; Si -5.40 -3.90 -9.10; Si 0.20 -0.64 -11.31; Si 0.19 2.01 -11.38; W -2.05 0.68 -11.39; W 2.49 0.69 -11.32; Si -2.01 -1.93 -11.34; Si -5.23 -3.08 9.98; Si 2.50 -1.96 -11.39; W 0.24 -3.26 -11.39; Si 2.46 3.28 -11.37; W 6.07 3.51 9.87; Si -2.09 3.28 -11.52; Si -4.30 -0.62 -11.38; W -4.29 -3.26 -11.32; Si 4.74 2.00 -11.46"}, "run_times": ["relaxations with the learned potential PET-MAD, which propose the guest's sites, 3 runs (81 to 141 atoms): 40 to 626 s each on 16 vCPUs (AMD EPYC, Intel Xeon).", "r²SCAN relaxation, 20 runs (81 to 141 atoms): 48 to 2,330 s each on 8 vCPUs (AMD EPYC, AMD EPYC 9755, Intel Xeon, Intel Xeon Platinum 8259CL).", "r²SCAN single point, with a search for lower electronic states, in the DFT code, 4 runs (81 atoms): 205 to 464 s each on 8 vCPUs (AMD EPYC).", "PBEsol stresses of the perfect crystal, for its lattice, in the DFT code (3 atoms): 22 s on 16 vCPUs (AMD EPYC).", "PBEsol single point, with a search for lower electronic states, in the DFT code, 4 runs (81 atoms): 87 to 263 s each on 8 vCPUs (AMD EPYC, Intel Xeon).", "RPBE stresses of the perfect crystal, for its lattice, in the DFT code (3 atoms): 25 s on 16 vCPUs (AMD EPYC).", "RPBE single point, with a search for lower electronic states, in the DFT code, 4 runs (81 atoms): 119 to 252 s each on 8 vCPUs (AMD EPYC, AMD EPYC 9755, Intel Xeon).", "r²SCAN single point, with a search for lower electronic states, in the DFT code, 6 runs (141 atoms): 541 to 911 s each on 16 vCPUs (AMD EPYC, AMD EPYC 9755, Intel Xeon 6975P-C).", "r²SCAN single point, with a search for lower electronic states, in the DFT code, 5 runs (141 to 432 atoms): 39 to 55 s each on one H100.", "PBEsol single point, with a search for lower electronic states, in the DFT code, 5 runs (141 to 432 atoms): 21 to 31 s each on one H100.", "PBEsol single point, with a search for lower electronic states, in the DFT code, 2 runs (141 atoms): 27 to 34 s each on one H200.", "RPBE single point, with a search for lower electronic states, in the DFT code, 5 runs (141 to 432 atoms): 22 to 33 s each on one H100.", "RPBE single point, with a search for lower electronic states, in the DFT code, 2 runs (141 atoms): 31 to 38 s each on one H200.", "r²SCAN single point, with a search for lower electronic states, in the DFT code (141 atoms): 55 s on one H200.", "r²SCAN relaxation (432 atoms): 16 s on one H100."]}